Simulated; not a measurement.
{"formula": "Bi2TeSI2", "space_group": "Pm", "property": "band gap", "method": {"name": "HSE06, without phonons or spin–orbit coupling, but for the values that name the coupling", "program": "dft", "known_error": "In our tests on 56 compounds of Tl, Pb or Bi, HSE06 without spin–orbit coupling missed the measured gap by 0.5 eV on average, and was usually too wide."}, "notes": ["HSE06's band edges were sought on its k-mesh, at points where the ground state's bands lie at or near their edges, and where its own levels pointed to a narrower gap. So a place that symmetry doesn't fix is usually taken from those bands, and is only rough.", "The change that spin–orbit coupling makes to the gap is from HSE06 made self-consistent with it.", "The gap with the coupling is the one to compare with measurement.", "In our tests on 16 gaps under 4 eV, HSE06 with the coupling was 0.2 eV narrower than measured on average, and it can be 1 eV narrower in an ionic crystal.", "Coordinates of k are in the reciprocal axes of the conventional cell."], "values": {"band_gap_eV": 1.89, "gap_type": "indirect", "valence_top_at": "near k = (0.42, 0.08, −0.05)", "conduction_bottom_at": "zone-boundary point k = (0, 0, 0.5)", "least_direct_gap_eV": 2.14, "least_direct_gap_at": "zone-boundary point k = (0, 0, 0.5)", "band_gap_with_spin_orbit_eV": 0.87, "least_direct_gap_with_spin_orbit_eV": 1.03}, "structure": {"cell": {"a": 7.563, "b": 4.252, "c": 6.853, "beta": 90.43}, "sites": [["Bi", "1a", 0, 0, 0], ["Bi", "1b", 0.4404, 0.5, 0.0349], ["Te", "1a", 0.2915, 0, 0.3008], ["S", "1b", 0.1492, 0.5, 0.8062], ["I", "1a", 0.628, 0, 0.7397], ["I", "1b", 0.8126, 0.5, 0.2885]], "relaxed_in": "r²SCAN+rVV10", "starting_structure": "a calculated one from the Open Quantum Materials Database"}, "ground_state": {"method": "r²SCAN+rVV10", "program": "dft", "energy_above_hull_meV_per_atom": 30, "band_gap_eV": 1.59, "band_gap_with_spin_orbit_eV": 0.67, "magnetic_order": "none"}, "run_times": {"this_property": ["HSE06 single point with band energies, 2 runs (6 atoms): 15 s (48 k-points, bands at 7 k-points) and 24 s (18 k-points, bands at 4 k-points) on 16 vCPUs.", "HSE06+SOC single point with band energies (6 atoms, 18 k-points, bands at 4 k-points): 2.7 min on 16 vCPUs (Intel Xeon).", "Together these used 53 vCPU-minutes."]}}